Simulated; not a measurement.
{"formula": "GaSbO4", "space_group": "Cmmm", "property": "orbital make-up of the electronic states", "method": {"name": "r²SCAN, with Löwdin's projections of the states", "program": "our DFT code", "known_error": "In our tests on 61 crystals, our DFT code and VASP agreed within 0.05 eV on a centre and 1 point on a share nine times in ten, but another choice of orbitals often changes a share by 10 to 60% of itself, and typically moves a centre by 0.1 eV, or by 0.3 for an early metal's d and 0.7 for a metal's p."}, "notes": ["Our DFT code projects the states on free atoms' orbitals, made orthogonal by Löwdin's method, and our own script averages over energy, so counts and shares are approximate.", "A shell's centre is the mean energy of the middle 80% of its filled states, over all its element's atoms, and its marks are the means around their 10% and 90% points. Its count includes its share of the bonds, so a formally empty shell has one too.", "What a shell has below the lowest energy that is counted, as in the 2s bands of N, O and F, is left out, so its count can be short.", "Energies are from the valence-band top, and states are counted down to −12 eV, or −17 for Ga 4s and Sb 5s. A shell may have gaps between its marks, so its centre is a mean and needn't be a level. Weight in a distant band can pull a mark far out, and the centre too.", "The shares of the highest filled and the lowest empty state are means over any states that are degenerate with them. Those within 0.3 eV can differ, since a flatter band nearby can outweigh that state.", "The rest of the states lies in shells that aren't named, such as most elements' outer s, or in no orbital, as between the atoms.", "These states are calculated without spin–orbit coupling, which would split Sb 5p.", "The remaining notes are on the crystal's structure and ground state.", "The gap in r²SCAN is typically 20 to 30% too narrow, by our tests."], "structure": {"cell": {"a": 6.38, "b": 6.614, "c": 3.063}, "sites": [["Ga", "2a", 0, 0, 0], ["Sb", "2c", 0.5, 0, 0.5], ["O", "4h", 0.1935, 0, 0.5], ["O", "4i", 0, 0.3052, 0]], "relaxed_in": "r²SCAN", "starting_structure": "a calculated one from the Materials Project"}, "values": {"filled_shells": {"Ga 4s": {"electrons_per_atom": 0.5, "centre_eV": -6.18, "lower_mark_eV": -8.2, "upper_mark_eV": -3.7}, "Ga 4p": {"electrons_per_atom": 0.7, "centre_eV": -4.01, "lower_mark_eV": -6.5, "upper_mark_eV": -2.2}, "Sb 5s": {"electrons_per_atom": 0.7, "centre_eV": -8.54, "lower_mark_eV": -9.8, "upper_mark_eV": -6.2}, "Sb 5p": {"electrons_per_atom": 1.1, "centre_eV": -5.02, "lower_mark_eV": -6.5, "upper_mark_eV": -3.0}, "O 2p": {"electrons_per_atom": 5.0, "centre_eV": -2.82, "lower_mark_eV": -6.5, "upper_mark_eV": -0.9}}, "shares_within_0.3_eV_of_the_valence_band_top_percent": {"O 2p": 98, "the rest": 1}, "shares_within_0.3_eV_of_the_conduction_band_bottom_percent": {"Sb 5s": 37, "Ga 4s": 20, "O 2p": 14, "Ga 4p": 1, "the rest": 28}, "shares_of_the_highest_filled_state_percent": {"O 2p": 100}, "shares_of_the_lowest_empty_state_percent": {"Sb 5s": 39, "Ga 4s": 22, "O 2p": 9, "the rest": 30}}, "ground_state": {"method": "r²SCAN", "program": "our DFT code", "energy_above_hull_meV_per_atom": 0, "magnetic_order": "none"}, "run_times": {"this_property": ["Our DFT code, r²SCAN single point with density of states (6 atoms, 288 k-points, 2,592-point k-mesh for the density of states): 15 s on 4 vCPUs (AMD EPYC)."]}}